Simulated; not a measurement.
{"formula": "IrAs3", "space_group": "Im-3", "property": "surface energy and band edges", "of": {"face": "(1 1 0)", "terminations": ["half a plane of As, with 2 As at 0.35 Å beneath it as cut", "half a plane of As, with 2 As at 0.87 Å beneath it as cut"]}, "method": {"name": "r²SCAN on a slab, with HSE06 for the band edges that are marked so", "program": "dft", "known_error": "In our tests on ten faces, ionisation energies were on average 0.4 eV off in HSE06 and 0.8 in r²SCAN, and up to 1.1 and 1.7 too low (MgO), and seven faces' affinities 0.3 and 0.4 eV off on average, and up to 0.9 and 1.2; the surface energy is untested."}, "notes": ["The band edges given are the crystal's own.", "Broken As–As bonds may be left dangling, and a face that rebonds can have a far lower energy and other band edges.", "The surface stress is rough: in our test on one face of a metal, it went from 0.8 to 1.9 N/m with the mesh and the thickness.", "The cut leaves half of one plane on each side, and a face that ends in a whole plane can have very different values.", "The slab's two sides differ, so its energy and stress are their means, and any pair of numbers is in the order of the terminations.", "The slab is bare and stoichiometric. A learned potential (PET-OMat) chose its cut and starting positions, from which r²SCAN relaxed it, with its middle held. A reconstruction may have been missed.", "The values leave out spin–orbit coupling."], "caution": "Some of these results are doubtful; see the notes after them.", "structure": {"cell": {"a": 8.514}, "sites": [["Ir", "8c", 0.25, 0.25, 0.25], ["As", "24g", 0, 0.1451, 0.3479]], "relaxed_in": "r²SCAN", "starting_structure": "a measured one from the Crystallography Open Database", "slab": {"atoms": 96, "thickness_A": 18.1, "surface_cell": {"a": 7.37, "b": 14.12, "gamma": 100.0}}}, "values": {"mean_surface_energy_J_per_m2": 1.49, "ionisation_energy_eV": [4.4, 4.44], "electron_affinity_eV": [4.01, 4.05], "ionisation_energy_hse06_eV": [4.52, 4.58], "electron_affinity_hse06_eV": [3.76, 3.82], "work_function_eV": [4.88, 4.92], "mean_tensile_surface_stress_averaged_over_directions_N_per_m": 0.2, "outer_atoms_move_out_from_slab_middle_A": [{"As": -0.17}, {"As": -0.09}]}, "ground_state": {"method": "r²SCAN", "program": "dft", "energy_above_hull_meV_per_atom": 0, "magnetic_order": "none"}, "notes_on_the_results": {"notes": ["The slab has no gap, because its faces have states of their own or charge passes between them. Moments or a larger reconstruction could open a gap and lower the energy.", "In the slab's middle the Fermi level lies 0.5 eV under the crystal's gap. In a thick crystal, charge would pass between the face and the inside and bend the bands, so the ionisation energy and the affinity may be too low by about as much.", "The band edges in HSE06 rest on its gap for the crystal, of 0.76 eV. In our tests on eight semiconductors of Ru or Ir, HSE06's gaps were 0.3 eV wider than measured on average, and r²SCAN's were the nearer in six.", "HSE06 was run on a mesh that is coarse for a slab with no gap, so its band edges are less sure.", "The cut breaks 9.8 Ir–As (2.45 Å) and 2.0 As–As (2.47 to 2.59 Å) bonds per nm², for the two new faces together.", "Another cut of this face gives 1.42 J/m², as the mean of its two sides.", "The remaining notes are on the crystal's structure and ground state.", "In r²SCAN, a gap as narrow as this crystal's is often half the real one, or less."]}, "run_times": {"this_property": ["The learned potential PET-OMat, first guess at the structure, which DFT may not use (16 atoms): 9 s on 4 vCPUs (AMD EPYC).", "The learned potential PET-OMat, screening and relaxations of candidate slabs, 4 runs: from 79 s (at most 128 atoms, 1 face) to 4.0 min (at most 128 atoms, 7 faces) on 16 vCPUs, summing to 8.8 min.", "r²SCAN single point, 27 runs: from 11 s (32 atoms, 48 k-points) to 6.5 min (96 atoms, 28 k-points, cell with vacuum) on 16 vCPUs (AMD EPYC), summing to 64 min.", "r²SCAN single point, 4 runs: from 11 s (16 atoms, 128 k-points) to 43 s (32 atoms, 9 k-points, cell with vacuum) on 4 vCPUs (AMD EPYC), summing to 2.0 min.", "r²SCAN relaxation in a fixed cell, 14 runs (cell with vacuum): from 26 s (32 atoms, 9 k-points, 6 steps) to 9.0 min (96 atoms, 15 k-points, 7 steps) on 16 vCPUs (AMD EPYC), summing to 44 min.", "HSE06 single point (16 atoms, 4×4×4 k-mesh): 33 s on 16 vCPUs (AMD EPYC).", "r²SCAN single point with band energies (16 atoms, 4×4×4 k-mesh, bands at 1 k-point): 8 s on 4 vCPUs (AMD EPYC).", "r²SCAN single point with band energies (48 atoms, 16 k-points, bands at 13 k-points, cell with vacuum): 70 s on 16 vCPUs (AMD EPYC).", "HSE06 single point, 5 runs (cell with vacuum): from 2.0 min (32 atoms, 9 k-points) to 15 min (64 atoms, 9 k-points) on 16 vCPUs (AMD EPYC), summing to 47 min.", "Together these used 44 vCPU-hours.", "These runs were for 6 cuts of its faces together."]}}